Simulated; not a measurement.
{"film": "amorphous InGaZnO₄ (cooled at 270 K/ps)", "defect": "one H in an oxygen vacancy", "method": "Plane-wave PAW DFT in VASP 6.6.1, with the potentials In_d, Ga_d_GW, Zn, O and H, at 450 eV, in a periodic amorphous cell of about 72 metal atoms, made self-consistent at the one k-point (¼, ¼, ¼). Each run begins with a rough one in PBEsol, which in a charged cell gives a BRMIX warning, as it starts from neutral atoms. Every run is a single point at a structure that r²SCAN relaxed in our DFT code, in a cell that a learned potential had quenched. A defect's structure is a minimum from a search about one site. It needn't be the lowest there, nor its charge the stable one. The cell has one defect for about 100 O, and a uniform background cancels any charge. Its O are matched to the perfect film's by the least movement, which also names any vacant site, and a distance from the defect is from the nearest of that site and its H. r²SCAN and LAK are meta-GGAs, and HSE06 is a screened hybrid. A quadrupole coupling, as NMR sees it, is C_Q = eQV_zz/h, where V_zz is the largest principal value in size of the electric field gradient at the nucleus, with the atoms at rest and no spin. η is that tensor's asymmetry, from 0 to 1, and near 1 the sign of C_Q means little. Q is 2.85783 for ²H, −25.58 for ¹⁷O, 772 for ¹¹⁵In, 107 for ⁷¹Ga and 122 for ⁶⁷Zn, in mb (Pyykkö, Mol. Phys. 116, 1328, 2018), the last good to 8%. The cores are frozen, so their polarisation is left out. The atoms described are any H, any hydroxyl's O, the nearest metal to any H on metal and, where electrons are trapped, the nearby metal or pair of metals whose spheres gain most s electrons in r²SCAN. Beside an H, those must also match the metals that hold the electrons in our DFT code. If that leaves no O or no metal, the most changed one is added, which is that within 4 Å whose 1s level the defect moves most, up or down. In, Ga and Zn count as bonded to O within 2.65, 2.35 and 2.5 Å, and to H within 2.45, 2.2 and 2.25, and H to O within 1.3. Sites with no such form, which can be most of them, give no value. Two sites that lead to one form count once, and a quantity is over those that have it in all its methods.", "film's_making": "The film is modelled by 8 cubic, periodic and stoichiometric cells of 168 atoms, with no surface and no hydrogen of their own. A learned potential cooled each from a melt, at 270 K/ps from 1,900 to 700 K, at no pressure. r²SCAN relaxed the cells to zero pressure, though a cube keeps a shear stress of about 1 GPa, and aged them: it put a vacancy (neutral, and +2) or a proton at each O, or a hydride beside each metal atom, relaxed, undid that and relaxed again, and kept any form that was over 0.04 eV lower with no O–O or metal–metal bond. A wider search can still find lower ones. A sputtered or ALD film isn't made so, and its structure may differ.", "known_errors": "Against PySCF's r²SCAN with all electrons in 11 small molecules, the gradients at In, Ga and Zn were on average 10 to 12% too small with the usual potentials, and 2 to 4% with semicore ones, which free the next s and p shells. With either they were about 4% too small at O, and 3% too large at H. In four cells of amorphous InGaZnO₄, semicore potentials raised In's by 10%, Ga's by 9% and Zn's by 4%. No value here is corrected for that. In five defects' cells with the usual potentials, a cutoff of 600 eV or four k-points moved an element's in r²SCAN by under 1% on average. No larger cell was tried, and no second code has repeated a film.", "lab_check": "Against seven measured couplings of Zn, Ga and O in crystalline oxides and hydroxides, r²SCAN's median miss was 20%, which misses our bar of 15%, LAK's 20% and HSE06's 18%. r²SCAN's were 20 to 26% too small at three Ga, 43% at the one Zn, and up to 17% too large at three O. With semicore potentials, which we tried afterwards, its median miss was 18%. We found none at In or H, or in a film.", "summary_of": "Quadrupole couplings", "density_g/cm³": 5.75, "cells": 8, "the size of ²H's C_Q at an H on metal at charge +1, in MHz": {"values": 24, "how_many_of_those_are_of_a_form_that": {"leaves a lasting rearrangement of the film": 7}, "mean": {"r²SCAN": 0.061, "LAK": 0.064, "HSE06": 0.063}, "standard_deviation": {"r²SCAN": 0.015, "LAK": 0.016, "HSE06": 0.015}, "least": {"r²SCAN": 0.03, "LAK": 0.031, "HSE06": 0.031}, "most": {"r²SCAN": 0.089, "LAK": 0.094, "HSE06": 0.09}, "mean_by_the_atom's_neighbours,_or_for_a_hydroxyl's_H_by_its_O's": {"Ga (4 values)": {"r²SCAN": 0.076, "LAK": 0.08, "HSE06": 0.077}, "GaZn (4 values)": {"r²SCAN": 0.069, "LAK": 0.072, "HSE06": 0.071}, "InGa (5 values)": {"r²SCAN": 0.062, "LAK": 0.064, "HSE06": 0.064}, "InZn (3 values)": {"r²SCAN": 0.062, "LAK": 0.064, "HSE06": 0.065}}}, "the size of ²H's C_Q at an H on metal at charge −1 (with two electrons trapped on metals), in MHz": {"values": 26, "how_many_of_those_are_of_a_form_that": {"leaves a lasting rearrangement of the film": 13, "is of a sort that in HSE06 is almost never as stable as charge +1, except in Ga-rich films with no In": 26, "is shallow in r²SCAN, and may ionise in a larger cell": 16, "lies over another that a wider search found at its site": 10, "relaxes to another structure in HSE06": 1}, "mean": {"r²SCAN": 0.067, "LAK": 0.069, "HSE06": 0.069}, "standard_deviation": {"r²SCAN": 0.018, "LAK": 0.019, "HSE06": 0.018}, "least": {"r²SCAN": 0.038, "LAK": 0.039, "HSE06": 0.04}, "most": {"r²SCAN": 0.1, "LAK": 0.103, "HSE06": 0.103}, "mean_by_the_atom's_neighbours,_or_for_a_hydroxyl's_H_by_its_O's": {"Ga (6 values)": {"r²SCAN": 0.076, "LAK": 0.079, "HSE06": 0.077}, "GaZn (4 values)": {"r²SCAN": 0.068, "LAK": 0.07, "HSE06": 0.071}, "InGa (4 values)": {"r²SCAN": 0.072, "LAK": 0.074, "HSE06": 0.074}, "Zn2 (3 values)": {"r²SCAN": 0.068, "LAK": 0.071, "HSE06": 0.07}}}, "the size of ¹¹⁵In's C_Q at a metal with a share of the trapped electrons at charge −1 (with two electrons trapped on metals), in MHz": {"values": 28, "how_many_of_those_are_of_a_form_that": {"leaves a lasting rearrangement of the film": 15, "is of a sort that in HSE06 is almost never as stable as charge +1, except in Ga-rich films with no In": 28, "is shallow in r²SCAN, and may ionise in a larger cell": 16, "lies over another that a wider search found at its site": 9, "relaxes to another structure in HSE06": 2}, "mean": {"r²SCAN": 309, "LAK": 316, "HSE06": 328}, "standard_deviation": {"r²SCAN": 109, "LAK": 110, "HSE06": 114}, "least": {"r²SCAN": 99, "LAK": 97, "HSE06": 106}, "most": {"r²SCAN": 566, "LAK": 573, "HSE06": 585}, "mean_by_the_atom's_neighbours,_or_for_a_hydroxyl's_H_by_its_O's": {"3 O (10 values)": {"r²SCAN": 338, "LAK": 345, "HSE06": 358}, "4 O (9 values)": {"r²SCAN": 263, "LAK": 271, "HSE06": 280}, "5 O (7 values)": {"r²SCAN": 265, "LAK": 273, "HSE06": 283}}}, "the size of ¹⁷O's C_Q at the most changed O within 4 Å at charge +1, in MHz": {"values": 24, "how_many_of_those_are_of_a_form_that": {"leaves a lasting rearrangement of the film": 7}, "mean": {"r²SCAN": 3.95, "LAK": 3.69, "HSE06": 4.12}, "standard_deviation": {"r²SCAN": 1.65, "LAK": 1.53, "HSE06": 1.71}, "least": {"r²SCAN": 0.87, "LAK": 0.79, "HSE06": 0.92}, "most": {"r²SCAN": 6.82, "LAK": 6.32, "HSE06": 7.1}, "mean_by_the_atom's_neighbours,_or_for_a_hydroxyl's_H_by_its_O's": {"GaZn2 (3 values)": {"r²SCAN": 3.84, "LAK": 3.65, "HSE06": 3.93}, "In2Ga (3 values)": {"r²SCAN": 5.79, "LAK": 5.34, "HSE06": 6.07}, "In2GaZn (3 values)": {"r²SCAN": 2.83, "LAK": 2.7, "HSE06": 2.97}}}, "the size of ¹⁷O's C_Q at the most changed O within 4 Å at charge −1 (with two electrons trapped on metals), in MHz": {"values": 26, "how_many_of_those_are_of_a_form_that": {"leaves a lasting rearrangement of the film": 13, "is of a sort that in HSE06 is almost never as stable as charge +1, except in Ga-rich films with no In": 26, "is shallow in r²SCAN, and may ionise in a larger cell": 16, "lies over another that a wider search found at its site": 10, "relaxes to another structure in HSE06": 1}, "mean": {"r²SCAN": 4.04, "LAK": 3.79, "HSE06": 4.2}, "standard_deviation": {"r²SCAN": 1.08, "LAK": 1.0, "HSE06": 1.12}, "least": {"r²SCAN": 2.15, "LAK": 2.09, "HSE06": 2.19}, "most": {"r²SCAN": 5.94, "LAK": 5.64, "HSE06": 6.23}, "mean_by_the_atom's_neighbours,_or_for_a_hydroxyl's_H_by_its_O's": {"GaZn2 (3 values)": {"r²SCAN": 4.68, "LAK": 4.44, "HSE06": 4.83}, "InGa2 (4 values)": {"r²SCAN": 4.27, "LAK": 4.01, "HSE06": 4.44}, "InGaZn (3 values)": {"r²SCAN": 4.33, "LAK": 4.03, "HSE06": 4.5}}}, "the size of ⁶⁷Zn's C_Q at a metal with a share of the trapped electrons at charge −1 (with two electrons trapped on metals), in MHz": {"values": 11, "how_many_of_those_are_of_a_form_that": {"is shallow in r²SCAN, and may ionise in a larger cell": 9, "lies over another that a wider search found at its site": 5, "is of a sort that in HSE06 is almost never as stable as charge +1, except in Ga-rich films with no In": 11, "leaves a lasting rearrangement of the film": 6}, "mean": {"r²SCAN": 22.7, "LAK": 23.4, "HSE06": 23.4}, "standard_deviation": {"r²SCAN": 9.0, "LAK": 9.2, "HSE06": 9.2}, "least": {"r²SCAN": 14.8, "LAK": 14.8, "HSE06": 15.0}, "most": {"r²SCAN": 43.3, "LAK": 44.3, "HSE06": 44.3}}, "the size of ⁶⁷Zn's C_Q at the nearest metal to an H on metal at charge +1, in MHz": {"values": 8, "how_many_of_those_are_of_a_form_that": {"leaves a lasting rearrangement of the film": 3}, "mean": {"r²SCAN": 15.7, "LAK": 15.9, "HSE06": 16.2}, "standard_deviation": {"r²SCAN": 5.0, "LAK": 5.1, "HSE06": 5.3}, "least": {"r²SCAN": 10.4, "LAK": 10.8, "HSE06": 11.0}, "most": {"r²SCAN": 25.4, "LAK": 25.7, "HSE06": 26.5}}, "the size of ⁶⁷Zn's C_Q at the nearest metal to an H on metal at charge −1 (with two electrons trapped on metals), in MHz": {"values": 9, "how_many_of_those_are_of_a_form_that": {"is of a sort that in HSE06 is almost never as stable as charge +1, except in Ga-rich films with no In": 9, "leaves a lasting rearrangement of the film": 6, "is shallow in r²SCAN, and may ionise in a larger cell": 5, "lies over another that a wider search found at its site": 3}, "standard_deviation": {"r²SCAN": 13.0, "LAK": 13.2, "HSE06": 13.1}, "least": {"r²SCAN": 16.8, "LAK": 16.8, "HSE06": 17.4}}, "the size of ⁷¹Ga's C_Q at a metal with a share of the trapped electrons at charge −1 (with two electrons trapped on metals), in MHz": {"values": 7, "how_many_of_those_are_of_a_form_that": {"is shallow in r²SCAN, and may ionise in a larger cell": 4, "lies over another that a wider search found at its site": 4, "is of a sort that in HSE06 is almost never as stable as charge +1, except in Ga-rich films with no In": 7, "leaves a lasting rearrangement of the film": 2}, "standard_deviation": {"r²SCAN": 5.4, "LAK": 6.0, "HSE06": 5.8}, "least": {"LAK": 6.0}, "most": {"r²SCAN": 23.0, "LAK": 24.5, "HSE06": 25.0}}, "the size of ⁷¹Ga's C_Q at the nearest metal to an H on metal at charge +1, in MHz": {"values": 14, "how_many_of_those_are_of_a_form_that": {"leaves a lasting rearrangement of the film": 3}, "mean": {"r²SCAN": 16.7, "LAK": 16.7}, "standard_deviation": {"r²SCAN": 7.6, "LAK": 7.6, "HSE06": 7.9}, "least": {"r²SCAN": 4.6, "LAK": 4.7, "HSE06": 4.8}, "most": {"r²SCAN": 29.2, "LAK": 29.0, "HSE06": 30.0}, "mean_by_the_atom's_neighbours,_or_for_a_hydroxyl's_H_by_its_O's": {"3 O and 1 H (9 values)": {"r²SCAN": 17.9, "LAK": 17.8, "HSE06": 18.5}, "4 O and 1 H (4 values)": {"r²SCAN": 13.8, "LAK": 13.9, "HSE06": 14.5}}}, "the size of ⁷¹Ga's C_Q at the nearest metal to an H on metal at charge −1 (with two electrons trapped on metals), in MHz": {"values": 14, "how_many_of_those_are_of_a_form_that": {"leaves a lasting rearrangement of the film": 6, "is of a sort that in HSE06 is almost never as stable as charge +1, except in Ga-rich films with no In": 14, "is shallow in r²SCAN, and may ionise in a larger cell": 10, "lies over another that a wider search found at its site": 6, "relaxes to another structure in HSE06": 1}, "mean": {"r²SCAN": 21.7, "LAK": 21.7, "HSE06": 22.3}, "standard_deviation": {"r²SCAN": 7.6, "LAK": 7.5, "HSE06": 7.8}, "least": {"r²SCAN": 7.7, "LAK": 7.8, "HSE06": 7.9}, "most": {"r²SCAN": 39.0, "LAK": 38.9, "HSE06": 39.9}, "mean_by_the_atom's_neighbours,_or_for_a_hydroxyl's_H_by_its_O's": {"3 O and 1 H (9 values)": {"r²SCAN": 23.7, "LAK": 23.7, "HSE06": 24.4}, "4 O and 1 H (4 values)": {"r²SCAN": 18.2, "LAK": 18.4, "HSE06": 18.8}}}}